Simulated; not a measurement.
{"formula": "YFe4Si2", "space_group": "Pnnm", "property": "magnetic moments under pressure", "method": {"name": "r²SCAN, from cells of slightly less and more volume with the shape and atoms relaxed, at 0 K", "program": "dft", "known_error": "In our tests of r²SCAN on three strongly magnetic metals, the net moment's fall with pressure was within 12% of the measured one in two of them, but three times too small in YFe₂, and in 29 crystals whose d ln m/d ln V was 1 or more, another meta-GGA found no magnetic order in half, and typically differed by a factor of two in the rest."}, "notes": ["The remaining notes are on the crystal's structure and ground state.", "r²SCAN puts the magnetic metals Cr, Fe and Co too low in energy beside many of their compounds, so one that has been made can seem unstable, most of all where that element is among its competing phases.", "r²SCAN can give a metal moments that are too large, or that the real one lacks, and can choose the wrong order."], "structure": {"cell": {"a": 6.528, "b": 7.627, "c": 4.002}, "sites": [["Y", "2a", 0, 0, 0], ["Fe", "4g", 0.1472, 0.3772, 0], ["Fe", "4g", 0.4434, 0.1518, 0], ["Si", "4g", 0.2451, 0.6845, 0]], "relaxed_in": "r²SCAN", "starting_structure": "a calculated one from the Materials Project"}, "values": {"log_moment_slope_with_log_volume": 0.85, "hydrostatic_bulk_modulus_GPa": 133}, "ground_state": {"method": "r²SCAN", "program": "dft", "energy_above_hull_meV_per_atom": 31, "magnetic_order": "ferromagnetic", "kind_of_order_is_decided_in_this_method": false}, "notes_on_the_results": {"notes": ["With 2% less and more volume (steps of 0.02 in ln V), and the shape and atoms relaxed, in the same magnetic order, the pressure changes by +2.79 and −2.53 GPa, which is a bulk modulus of 133 GPa. Each 1% of volume changes a by 0.42%, b by 0.35% and c by 0.22%.", "The integral of the spin density's size, which is 1.57 μB per atom, changes by −1.70% when squeezed and by +1.69% when stretched, so d ln m/d ln V is 0.85. The net moment changes by −0.134 and +0.142 μB per formula unit.", "The remaining notes are on the crystal's structure and ground state.", "The crystal's relaxation began in space group P4_2/mnm with 14 atoms in the primitive cell, and didn't keep that symmetry."]}, "run_times": {"this_property": ["r²SCAN relaxation in a fixed cell, 6 runs (14 atoms, 450 k-points, spin-polarised): from 32 s (2 steps) to 55 s (4 steps) on 16 vCPUs (AMD EPYC), summing to 4.2 min."]}}